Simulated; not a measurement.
{"formula": "CsSr(N3)3", "space_group": "C2/c", "property": "orbital make-up of the electronic states", "method": {"name": "r²SCAN, with Löwdin's projections of the states", "program": "our DFT code", "known_error": "In our tests on 61 crystals, our DFT code and VASP agreed within 0.05 eV on a centre and 1 point on a share nine times in ten, but another choice of orbitals often changes a share by 10 to 60% of itself, and typically moves a centre by 0.1 eV, or by 0.3 for an early metal's d and 0.7 for a metal's p."}, "notes": ["Our DFT code projects the states on free atoms' orbitals, made orthogonal by Löwdin's method, and our own script averages over energy, so counts and shares are approximate.", "A shell's centre is the mean energy of the middle 80% of its filled states, over all its element's atoms, and its marks are the means around their 10% and 90% points. Its count includes its share of the bonds, so a formally empty shell has one too.", "What a shell has below the lowest energy that is counted, as in the 2s bands of N, O and F, is left out, so its count can be short.", "Energies are from the valence-band top, and states are counted down to −12 eV, or −17 for Cs 5p. A shell may have gaps between its marks, so its centre is a mean and needn't be a level. Weight in a distant band can pull a mark far out, and the centre too.", "The shares of the highest filled and the lowest empty state are means over any states that are degenerate with them. Those within 0.3 eV can differ, since a flatter band nearby can outweigh that state.", "The rest of the states lies in shells that aren't named, such as most elements' outer s, or in no orbital, as between the atoms. Most metals' empty p shells aren't projected on, so their neighbours' counts and shares take in part of that weight.", "The empty d shell of Sr is projected on for the shares, and not for the counts.", "The empty d shell of Cs isn't projected on, so the other atoms' shares take in part of that weight.", "The d shell of Sr is wide enough to take in part of the neighbours' states, so its weight in the filled states can be too high.", "These states are calculated without spin–orbit coupling, which would split Cs 5p.", "The remaining notes are on the crystal's structure and ground state.", "r²SCAN makes azides too stable beside N₂. So an azide can seem stable though the real one would release energy by giving off N₂.", "The gap in r²SCAN is typically 20 to 30% too narrow, by our tests."], "values": {"filled_shells": {"Cs 5p": {"electrons_per_atom": 6.0, "centre_eV": -7.16, "lower_mark_eV": -7.9, "upper_mark_eV": -6.1}, "N 2p": {"electrons_per_atom": 3.3, "centre_eV": -4.19, "lower_mark_eV": -7.4, "upper_mark_eV": -0.3}}, "shares_within_0.3_eV_of_the_valence_band_top_percent": {"N 2p": 97, "Sr 4d": 1, "the rest": 2}, "shares_within_0.3_eV_of_the_conduction_band_bottom_percent": {"N 2p": 62, "Sr 4d": 27, "the rest": 11}, "shares_of_the_highest_filled_state_percent": {"N 2p": 98, "the rest": 2}, "shares_of_the_lowest_empty_state_percent": {"N 2p": 60, "Sr 4d": 29, "the rest": 11}}, "structure": {"cell": {"a": 9.162, "b": 10.19, "c": 9.04, "beta": 120.03}, "sites": [["Cs", "4e", 0, 0.2971, 0.25], ["Sr", "4e", 0, 0.7393, 0.25], ["N", "4a", 0, 0, 0], ["N", "8f", 0.0603, 0.1039, 0.5486], ["N", "8f", 0.1742, 0.4149, 0.6516], ["N", "8f", 0.1964, 0.4854, 0.102], ["N", "8f", 0.2181, 0.3842, 0.053]], "relaxed_in": "r²SCAN", "starting_structure": "a measured one from the Crystallography Open Database"}, "ground_state": {"method": "r²SCAN", "program": "our DFT code", "energy_above_hull_meV_per_atom": 36, "magnetic_order": "none"}, "notes_on_the_results": {"notes": ["Cs 5p nowhere holds most of the states, so it has no band of its own."]}, "run_times": {"this_property": ["Our DFT code, r²SCAN single point with density of states, 2 runs (22 atoms, 4×4×4 k-mesh, 567-point k-mesh for the density of states): 37 to 44 s each on 16 vCPUs (AMD EPYC).", "Of these, the runs added for the analysis of the shells (methods run: r²SCAN) used 12 vCPU-minutes.", "Of these, the runs added for the analysis of the band edges (methods run: r²SCAN) used 9.9 vCPU-minutes.", "A calculation may also rest on runs that weren't added for it."]}}